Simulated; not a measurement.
{"formula": "BaPt2Ga2", "space_group": "P2_1/c", "property": "Bader charges", "method": {"name": "r²SCAN, with Bader's analysis of the density", "program": "our DFT code", "known_error": "In our tests on over 100 crystals, our DFT code's and VASP's mean charges of an element differed by 0.01 e in the median, and by about 0.3 e at most, in perchlorates, where our DFT code's match a calculation with all the electrons."}, "notes": ["Sites are numbered by element in the order of the structure's list, and are given only where an element's atoms differ by 0.05 e or more.", "A Bader charge is not an oxidation state: in a salt it's usually smaller, and in an alloy it also counts how the atoms share the space.", "Our own script averages the atoms' charges, and gives any maximum of the density on a bond between two like atoms of a non-metal or metalloid to those atoms.", "Electrons between the atoms, as in an electride, count as an atom's unless the density has a maximum there.", "The values leave out spin–orbit coupling."], "caution": "The crystal's structure or ground state is in some doubt; see the notes after the results.", "values": {"mean_charges_e": {"Ba": 1.36, "Pt": -1.13, "Ga": 0.45}, "charges_of_unlike_sites_e": {"Pt1": -1.17, "Pt2": -1.09}, "mean_basin_volumes_Å3": {"Ba": 27.4, "Pt": 26.6, "Ga": 17.0}}, "structure": {"cell": {"a": 8.483, "b": 6.612, "c": 8.208, "beta": 95.76}, "sites": [["Ba", "4e", 0.2333, 0.1097, 0.0007], ["Pt", "4e", 0.145, 0.6711, 0.1747], ["Pt", "4e", 0.3727, 0.5981, 0.8936], ["Ga", "4e", 0.074, 0.5755, 0.8741], ["Ga", "4e", 0.4414, 0.6536, 0.1914]], "relaxed_in": "r²SCAN", "starting_structure": "a calculated one from the Materials Project"}, "ground_state": {"method": "r²SCAN", "program": "our DFT code", "energy_above_hull_meV_per_atom": 0, "magnetic_order": "none"}, "notes_on_the_results": {"notes": ["The remaining notes are on the crystal's structure and ground state.", "Learned potentials relaxed some other structures of this formula and put them higher, and DFT didn't calculate them, so one may still be lower."]}, "run_times": {"this_property": ["Our DFT code, r²SCAN single point with Bader charges (20 atoms, 200 k-points): 57 s on 16 vCPUs (Intel Xeon)."]}}